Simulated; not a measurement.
{"formula": "Nb2VTe4", "space_group": "C2/m", "property": "electric field gradients and quadrupole couplings", "method": {"name": "r²SCAN", "program": "dft", "known_error": "In our tests on 74 crystals, none a known magnet or with a U, 83 quadrupole couplings lay typically 10% from the measured ones, but small ones can be far off, and in four salts with nearly degenerate d orbitals Fe's Mössbauer splittings were mostly 1.6 to 3 times too large."}, "notes": ["The gradients are for atoms at rest. Vzz is the tensor's principal value of largest size. A coupling is the size of eQVzz/h, for the isotope's tabulated quadrupole moment Q (Stone, IAEA, INDC(NDS)-0833, 2021). A site's number counts its element's sites in the structure's order.", "Spin–orbit coupling is left out, which can move the gradients at and beside Te. In our tests it moved some heavy elements' by next to nothing, and Bi's in Bi₂Se₃ by over half.", "The gradients are those of the magnetic state, whose order, uneven filling of the orbitals or slight distortion can give a site a gradient or an asymmetry that the structure's symmetry forbids. Where it makes a site's atoms differ, the largest is given. An NQR line leaves out the hyperfine field of that order, which would split it.", "The remaining notes are on the crystal's structure and ground state.", "A non-collinear magnetic order, of which none was calculated, may be lower.", "r²SCAN can give a metal moments that are too large, or that the real one lacks, and can choose the wrong order."], "caution": "Some of these results are doubtful; see the notes after them.", "values": {"sites": {"Nb": {"Vzz_1e21_V_per_m2": -2.68, "asymmetry": 0.29, "Vzz_axis": "towards a neighbouring Te", "isotope": "93Nb", "quadrupole_coupling_size_MHz": 20.8, "highest_NQR_line_MHz": 3.44}, "V": {"Vzz_1e21_V_per_m2": -0.45, "asymmetry": 0.13, "isotope": "51V", "quadrupole_coupling_size_MHz": 0.56, "highest_NQR_line_MHz": 0.12}, "Te1": {"Vzz_1e21_V_per_m2": -3.44, "asymmetry": 0.74}, "Te2": {"Vzz_1e21_V_per_m2": 3.19, "asymmetry": 0.98}}}, "structure": {"cell": {"a": 14.824, "b": 3.77, "c": 6.81, "beta": 116.12}, "sites": [["Nb", "4i", 0.255, 0, 0.3259], ["V", "2a", 0, 0, 0], ["Te", "4i", 0.1007, 0, 0.4477], ["Te", "4i", 0.3608, 0, 0.0222]], "relaxed_in": "r²SCAN", "starting_structure": "a calculated one from the Alexandria database"}, "ground_state": {"method": "r²SCAN", "program": "dft", "energy_above_hull_meV_per_atom": 9, "magnetic_order": "antiferromagnetic"}, "notes_on_the_results": {"notes": ["By Löwdin's projections, Nb's d orbitals hold 4.36 electrons, and dxy + dx²−y² − (dxz + dyz)/2 − dz² is −0.24, with z along the axis of Vzz. These counts move charge from anions to cations, so they compare only between sites with like neighbours, and to about 0.03 electron. A positive imbalance makes Vzz more positive, but uneven p orbitals, which aren't counted, often outweigh it.", "At V, Te1 and Te2, a coarser mesh of k-points may change the gradient by up to a quarter, or by 0.04 × 10²¹ V/m² where it is small.", "Where the asymmetry is near 1, Vzz's sign and axis say little.", "The remaining notes are on the crystal's structure and ground state.", "In its magnetic order, a distortion shifts atoms by up to 0.02 Å, which is averaged out in the structure that is given."]}, "run_times": {"this_property": ["r²SCAN single point with electric field gradients, 2 runs (14 atoms, spin-polarised): 90 s (336 k-points) and 2.3 min (560 k-points) on 16 vCPUs (AMD EPYC).", "r²SCAN single point (14 atoms, 320 k-points, spin-polarised): 1.8 min on 16 vCPUs (AMD EPYC).", "Together these used 90 vCPU-minutes."]}}